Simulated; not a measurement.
{"formula": "Y5CoRh4", "space_group": "P4/mmm", "property": "magnetic ground state among collinear orders", "method": {"name": "r²SCAN", "program": "dft", "known_error": "On metals of V to Ni other than oxides and halides in our tests, it told rightly whether a magnet has a net moment or is an antiferromagnet in 82 of 96, made strong magnets' net moments 14% too large on average, and gave moments to 13 of 22 that have no magnetic order. Its competing phases and elements may have used any of our builds. Put on one zero, their energies agreed within 0.13 meV per atom in nine of ten, but about one magnetic run in fifty ended in another state."}, "notes": ["The moments are spins alone, and a site's is that within a sphere whose radius is about 0.4 of its atom's shortest bond.", "A label such as Y3 counts that element's sites, in the structure's order.", "The polarisation is averaged over about 0.1 eV.", "Moments that are too large can reverse the polarisation's sign, as they do in iron.", "r²SCAN puts the magnetic metals Cr, Fe and Co too low in energy beside many of their compounds, so one that has been made can seem unstable, most of all where that element is among its competing phases.", "In our tests r²SCAN made most magnetic metals' net moments too large, a few by over half. A weak moment can be several times too large, and even a large one may not be real."], "caution": "Some of these results are doubtful; see the notes after them.", "values": {"magnetic_order": "ferromagnetic", "kind_of_order_is_decided_in_this_method": true, "net_moment_μB_per_formula_unit": 0.62, "magnetisation_T": 0.036, "site_moments_μB": {"Y3": -0.15, "Co": 1.48, "Rh1": 0.08, "Rh2": -0.05}, "spin_polarisation_at_fermi_level_percent": 21, "list_of_orders": [{"order": "parallel spins", "energy_meV_per_magnetic_atom": 0}, {"order": "spins opposed in none of the Co–Co pairs at 3.41 Å, none at 4.82 Å and half at 17.11 Å", "energy_meV_per_magnetic_atom": 12.9}, {"order": "spins opposed in none of the Co–Co pairs at 3.41 Å, none at 4.82 Å and all at 17.11 Å", "energy_meV_per_magnetic_atom": 23}, {"order": "spins opposed in half of the Co–Co pairs at 3.41 Å, all at 4.82 Å and none at 17.11 Å", "energy_meV_per_magnetic_atom": 42}, {"order": "spins opposed in all of the Co–Co pairs at 3.41 Å, none at 4.82 Å and none at 17.11 Å", "energy_meV_per_magnetic_atom": 166}]}, "structure": {"cell": {"a": 3.409, "c": 17.108}, "sites": [["Y", "1a", 0, 0, 0], ["Y", "2g", 0, 0, 0.2008], ["Y", "2g", 0, 0, 0.401], ["Co", "1d", 0.5, 0.5, 0.5], ["Rh", "2h", 0.5, 0.5, 0.1004], ["Rh", "2h", 0.5, 0.5, 0.3]], "relaxed_in": "r²SCAN", "starting_structure": "a calculated one from the Alexandria database"}, "ground_state": {"method": "r²SCAN", "program": "dft", "energy_above_hull_meV_per_atom": 17}, "notes_on_the_results": {"notes": ["By their coarse meshes of k-points, the list's energies can be several meV off.", "This is the lowest state found from nine collinear starts. The list's distances and energies, per Co, are from rougher runs with fewer k-points, on the structure relaxed from parallel spins. With the two compared states relaxed and with the full k-points, the best other state of short period (spins opposed in none of the pairs at 3.41 Å, none at 4.82 Å and all at 17.11 Å) lies 19.1 meV per Co higher. An order that turns over less often, as with two layers up and two down, or unevenly, as with one spin in four, lies closer to parallel spins, at +10.0 meV per Co with the full k-points, but isn't counted as the best other state. The list leaves out further states, from +80 up."]}}